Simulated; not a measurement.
{"formula": "Ba(SCN)2", "space_group": "C2/c", "property": "elastic stiffness", "method": {"name": "r²SCAN, from the stresses under strains of about 1% with the atoms relaxed, at 0 K", "program": "dft", "known_error": "In our tests of r²SCAN on semiconductors and insulators without moments, the bulk modulus was typically 6% from the measured one (167 crystals), and the shear modulus 4%, mostly too high (57)."}, "notes": ["The constants are the independent ones, in Voigt's notation, with x along a and y in the plane of a and b.", "The first three moduli are a polycrystal's, as Hill's means of Reuss's and Voigt's bounds, and they give the sound speeds and the Debye temperature. The hydrostatic bulk modulus is a single crystal's, in the limit of zero pressure. The minimum conductivity is Cahill's estimate of what vibrations alone would carry in the same solid fully disordered, at high temperature, and isn't the crystal's.", "An elastically stable crystal can still have unstable vibrations.", "The remaining notes are on the crystal's structure and ground state.", "The gap in r²SCAN is typically 20 to 30% too narrow, by our tests."], "values": {"bulk_modulus_GPa": 19.2, "shear_modulus_GPa": 9.9, "young_modulus_GPa": 25.3, "poisson_ratio": 0.28, "elastically_stable": true, "elastic_constants_GPa": {"C11": 36.1, "C12": 21.1, "C13": 10.7, "C22": 33.1, "C23": 13.3, "C33": 35.5, "C44": 11.0, "C55": 7.6, "C66": 16.2, "C15": 7.0, "C25": 4.4, "C35": 6.2, "C46": 1.6}, "density_g_per_cm3": 2.75, "hydrostatic_bulk_modulus_GPa": 16.7, "bulk_modulus_bounds_GPa": [16.7, 21.7], "shear_modulus_bounds_GPa": [8.8, 10.9], "universal_anisotropy_index": 1.5, "bulk_over_shear_modulus": 1.94, "young_moduli_along_x_y_z_GPa": [20.1, 19.2, 27.3], "linear_compressibilities_along_x_y_z_per_TPa": [22.5, 12.1, 25.3], "longitudinal_sound_speed_km_per_s": 3.43, "transverse_sound_speed_km_per_s": 1.89, "mean_sound_speed_km_per_s": 2.11, "debye_temperature_K": 225, "minimum_lattice_thermal_conductivity_W_per_m_K": 0.51}, "structure": {"cell": {"a": 10.443, "b": 6.86, "c": 8.541, "beta": 89.56}, "sites": [["Ba", "4e", 0, 0.1036, 0.25], ["C", "8f", 0.1204, 0.356, 0.6073], ["N", "8f", 0.0626, 0.2223, 0.5578], ["S", "8f", 0.2011, 0.4617, 0.1777]], "relaxed_in": "r²SCAN", "starting_structure": "a calculated one from the Materials Project"}, "ground_state": {"method": "r²SCAN", "program": "dft", "energy_above_hull_meV_per_atom": 135, "magnetic_order": "none"}, "run_times": {"this_property": ["r²SCAN relaxation in a fixed cell for the elastic constants, 9 runs (14 atoms, 60 k-points): from 8 s (4 steps) to 19 s (5 steps) on 16 vCPUs (AMD EPYC), summing to 1.8 min."]}}